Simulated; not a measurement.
{"formula": "CaRu6As4", "space_group": "P-6m2", "property": "orbital make-up of the electronic states", "method": {"name": "r²SCAN, with Löwdin's projections of the states", "program": "our DFT code", "known_error": "In our tests on 61 crystals, our DFT code and VASP agreed within 0.05 eV on a centre and 1 point on a share nine times in ten, but another choice of orbitals often changes a share by 10 to 60% of itself, and typically moves a centre by 0.1 eV, or by 0.3 for an early metal's d and 0.7 for a metal's p."}, "notes": ["Our DFT code projects the states on free atoms' orbitals, made orthogonal by Löwdin's method, and our own script averages over energy, so counts and shares are approximate.", "A shell's centre is the mean energy of the middle 80% of its filled states, over all its element's atoms, and its marks are the means around their 10% and 90% points. Its count includes its share of the bonds, so a formally empty shell has one too.", "Energies are from the Fermi level, and states are counted down to −12 eV, or −17 for As 4s and As 4p. A shell may have gaps between its marks, so its centre is a mean and needn't be a level. Weight in a distant band can pull a mark far out, and the centre too.", "Densities of states are of both spins, and are converged to about 5%, except beside narrow peaks and in dips. Those at the Fermi level are averaged over about 0.1 eV, so beside a steep edge they take in its tail.", "The rest of the states lies in shells that aren't named, such as most elements' outer s, or in no orbital, as between the atoms. Most metals' empty p shells aren't projected on, so their neighbours' counts and shares take in part of that weight.", "The empty d shell of Ca is projected on for the shares, and not for the counts.", "The d shell of Ca is wide enough to take in part of the neighbours' states, so its weight at the Fermi level can be too high."], "structure": {"cell": {"a": 7.167, "c": 3.794}, "sites": [["Ca", "1a", 0, 0, 0], ["Ru", "3j", 0.5375, 0.4625, 0], ["Ru", "3k", 0.2023, 0.7977, 0.5], ["As", "1c", "1/3", "2/3", 0], ["As", "3k", 0.8124, 0.1876, 0.5]], "relaxed_in": "r²SCAN", "starting_structure": "a calculated one from the Alexandria database"}, "values": {"filled_shells": {"Ru 4d": {"electrons_per_atom": 7.4, "centre_eV": -2.35, "lower_mark_eV": -5.4, "upper_mark_eV": -0.5}, "As 4s": {"electrons_per_atom": 1.5, "centre_eV": -12.17, "lower_mark_eV": -13.1, "upper_mark_eV": -8.0}, "As 4p": {"electrons_per_atom": 3.4, "centre_eV": -4.65, "lower_mark_eV": -6.5, "upper_mark_eV": -1.8}}, "states_at_the_fermi_level_per_eV_per_atom": 0.45, "mean_states_per_eV_per_atom_in_ranges_from_the_fermi_level": {"−1.5 to 0 eV": 1.18, "−0.3 to 0 eV": 0.66, "0 to 0.3 eV": 0.44, "0 to 1.5 eV": 0.43}, "shares_at_the_fermi_level_percent": {"Ru 4d": 79, "As 4p": 10, "As 4s": 3, "Ca 3d": 3, "the rest": 5}, "states_at_the_fermi_level_per_eV_per_atom_of_its_element": {"Ca 3d": 0.14, "Ru 4d": 0.66, "As 4s": 0.04, "As 4p": 0.12}}, "ground_state": {"method": "r²SCAN", "program": "our DFT code", "energy_above_hull_meV_per_atom": 53, "magnetic_order": "none"}, "notes_on_the_results": {"notes": ["Within 1.5 eV of the Fermi level the density of states, per eV and atom and averaged over about 0.1 eV, is highest (1.77) at −1.15 eV. It stays above half of that from −1.33 to −0.28 eV. Within 1.5 eV of the Fermi level it is lowest (0.35) at +0.85 eV."]}, "run_times": {"this_property": ["Our DFT code, r²SCAN single point with density of states, 2 runs (11 atoms, 324 k-points, 2,057-point k-mesh for the density of states): 20 to 29 s each on 16 vCPUs (AMD EPYC).", "Of these, the runs added for the analysis of the shells (methods run: r²SCAN) used 7.7 vCPU-minutes.", "Of these, the runs added for the analysis of the Fermi level (methods run: r²SCAN) used 5.3 vCPU-minutes.", "A calculation may also rest on runs that weren't added for it."]}}